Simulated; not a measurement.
{"subject": "Segregation of C as an interstitial to the coincidence interface of Al-terminated θ-CuAl2(001) with two sheets of graphene", "series": ["Guests as interstitials at the coincidence interface of Al-terminated θ-CuAl2(001) with two sheets of graphene, in which the guest changes", "C as an interstitial at the interfaces of CuAl2 (θ phase), in which the other material or the faces that meet changes"], "method": "Plane-wave PAW r²SCAN+rVV10, at a cutoff of 450 eV, with no spin–orbit coupling, zero-point energy or entropy. The periodic cell has 170 sites and one guest for every 1.08 nm² of the interface, 8.5 Å from its images. Its size is fixed, and its second interface, whose atoms are held, is 13.3 Å away across the CuAl2. The learned potential PET-MAD proposed forms at the interface from 66 starts. r²SCAN+rVV10 relaxed 14 of those forms, mostly the likeliest to be lowest. The perfect crystal, in a cell of 96 sites, was searched likewise. Throughout, the perfect crystal included, the guest is an added atom. It may prefer another sort of site, which isn't compared here. A guest beside a vacancy wasn't tried, and a large one may lie lower there. Nor was it tried on the sites of the C or inside that, where it may lie lower. Relaxations ran to 0.015 eV/Å, looser than the program's default, on 5 k-points with a Gaussian smearing of 0.25 eV. Each energy is a single point on 27 k-points, at a smearing of 0.15 eV, with a search for lower electronic states, extrapolated to no smearing. In those the program solves a few k-points and interpolates to the rest, which isn't its default, and the search's trials take a coarser mesh. The other cells' meshes are about as dense. The other methods are such single points on r²SCAN+rVV10's lowest structures, scaled to their own volume of CuAl2: rev-vdW-DF2 (390 eV, lengths × 1.0121) and RPBE+D4 (390 eV, lengths × 0.9952). Neighbours are an element's atoms up to 1.25 times as far as its nearest. A Bader charge is left out where the program warned that the basins are ill-defined. A segregation energy is a form's energy less that of the guest's lowest form in the perfect crystal, so a negative one means that the interface binds it. Whether the guest would dissolve or precipitate isn't tested.", "known_errors": "In our tests on 6 cases at interfaces, twice the area moved the lowest segregation energy by 0.04 eV on average (8% of the mean size, and at most 0.11 eV), and the change in the work of separation by 0.07 eV on average (8% of the mean size, and at most 0.18 eV). Harder searches on other potentials found a form over 0.05 eV lower, in the bulk or at the interface, in none of 20 random cases, and on the faces in 4 of 20. None of those tests had a compound wire or SiO2. An added guest in a conducting compound has many forms. ", "lab_check": "Too few measurements could be compared to pass or fail our segregation energies at interfaces. Against the only one, a loosely measured enthalpy at Al's interface with Al₂O₃, r²SCAN bound the guest too weakly, by 57% of the measured size.", "clean_interface": {"method": "r²SCAN+rVV10", "surface_cells_of_wire_and_partner": [3, 20], "angle_between_their_shortest_lattice_vectors_deg": 15.0, "wire_strain_percent": 0, "partner_principal_strains_percent": [3.5, -0.4], "wire_thickness_A": 13.3, "partner_thickness_A": 6.5, "wire_atoms_in_a_full_layer": 18, "wire_atoms_added_at_the_interface": 0, "wires_outer_layers": [{"atoms": 12, "spacing_from_the_partners_first_layer_A": 3.49}, {"atoms": 6, "spacing_from_the_partners_first_layer_A": 4.45}], "pairs_across_the_interface": {"Al-C": {"shortest_A": 3.5}, "Cu-C": {"shortest_A": 4.48}}, "work_of_separation_J_m2": 0.35, "work_of_parting_one_layer_within_the_wire_J_m2": 2.4, "found_by": "learned potentials' searches over translations and the number of the wire's formula units, with the lowest forms relaxed in r²SCAN+rVV10. The orientation and termination were chosen, and the interface was kept sharp."}, "doubts": ["Some of these results are doubtful; see the notes after them."], "in_the_perfect_crystal": [{"form": "interstitial", "r²SCAN+rVV10": {"nearest_site_of_the_clean_cell_A": 1.79, "guest_to_neighbours_A": {"Al": [1.95, 1.95, 1.95, 1.95]}, "guest_Voronoi_volume_A3": 10.7, "largest_move_of_the_host_A": 0.16, "guest_Bader_charge_e": -2.75, "guest_Hirshfeld_moment_muB": 0.0}, "rev-vdW-DF2": {"guest_Hirshfeld_moment_muB": 0.0}, "RPBE+D4": {"guest_Hirshfeld_moment_muB": 0.0}}], "at_the_interface": [{"form": "interstitial, 1.1 Å from the plane", "such_places_per_nm2": 1.86, "r²SCAN+rVV10": {"nearest_site_of_the_clean_cell_A": 1.59, "guest_to_neighbours_A": {"Cu": [1.99], "Al": [2.04, 2.05, 2.05, 2.05]}, "guest_Voronoi_volume_A3": 11.3, "largest_move_of_the_host_A": 0.45, "guest_Bader_charge_e": -2.7, "guest_Hirshfeld_moment_muB": 0.0, "segregation_energy_eV": 0.07}, "rev-vdW-DF2": {"guest_Hirshfeld_moment_muB": 0.0}, "RPBE+D4": {"guest_Hirshfeld_moment_muB": 0.0}}, {"form": "interstitial, 1.1 Å from the plane", "such_places_per_nm2": 1.86, "r²SCAN+rVV10": {"nearest_site_of_the_clean_cell_A": 1.58, "guest_to_neighbours_A": {"Cu": [2.0], "Al": [2.05, 2.05, 2.06, 2.06]}, "guest_Voronoi_volume_A3": 11.4, "largest_move_of_the_host_A": 0.44, "guest_Bader_charge_e": -2.68, "guest_Hirshfeld_moment_muB": 0.0, "segregation_energy_eV": 0.07}}, {"form": "interstitial, 1.1 Å from the plane", "such_places_per_nm2": 1.86, "r²SCAN+rVV10": {"nearest_site_of_the_clean_cell_A": 1.59, "guest_to_neighbours_A": {"Cu": [1.99], "Al": [2.04, 2.05, 2.05, 2.05]}, "guest_Voronoi_volume_A3": 11.3, "largest_move_of_the_host_A": 0.43, "guest_Bader_charge_e": -2.7, "guest_Hirshfeld_moment_muB": 0.0, "segregation_energy_eV": 0.08}}, {"form": "interstitial, 1.7 Å from the plane", "such_places_per_nm2": 1.86, "r²SCAN+rVV10": {"nearest_site_of_the_clean_cell_A": 1.55, "guest_to_neighbours_A": {"Al": [1.94, 1.97, 1.99, 2.22], "Cu": [2.15]}, "guest_Voronoi_volume_A3": 11.9, "largest_move_of_the_host_A": 0.6, "guest_Hirshfeld_moment_muB": 0.0, "segregation_energy_eV": 0.17}}, {"form": "interstitial, 1.7 Å from the plane", "such_places_per_nm2": 1.86, "r²SCAN+rVV10": {"nearest_site_of_the_clean_cell_A": 1.54, "guest_to_neighbours_A": {"Al": [1.94, 1.96, 1.99, 2.22], "Cu": [2.15]}, "guest_Voronoi_volume_A3": 12.0, "largest_move_of_the_host_A": 0.61, "guest_Hirshfeld_moment_muB": 0.0, "segregation_energy_eV": 0.18}}, {"form": "interstitial, 2.0 Å from the plane", "such_places_per_nm2": 1.86, "r²SCAN+rVV10": {"nearest_site_of_the_clean_cell_A": 1.47, "guest_to_neighbours_A": {"Al": [1.96, 2.02, 2.04, 2.06], "Cu": [2.28, 2.32]}, "guest_Voronoi_volume_A3": 11.5, "largest_move_of_the_host_A": 0.52, "guest_Bader_charge_e": -2.77, "guest_Hirshfeld_moment_muB": 0.0, "segregation_energy_eV": 0.21}}], "lowest_form": {"segregation_energy_eV": {"r²SCAN+rVV10": 0.07, "rev-vdW-DF2": 0.17, "RPBE+D4": 0.03}, "agreement": "In r²SCAN+rVV10 and rev-vdW-DF2 the guest prefers the bulk. In RPBE+D4 the value is within 0.05 eV of zero. They span 0.14 eV, or 82% of the largest."}, "cohesion": {"method": "The cell is parted between its two materials by 13 Å of vacuum, with a dipole correction, and relaxed. The change in the work of separation is the guest's energy on the faces less that in its lowest form at the interface (Rice and Wang's measure), so a positive one strengthens it and a negative one embrittles it. This is ideal brittle parting, with no plasticity, and it matters only as far as the guest gathers there. r²SCAN+rVV10 relaxed 7 of the potential's forms on the faces. The two materials stay joined at the cell's second interface.", "lab_check": "This sort missed its lab check, of the sign of a guest's effect on adhesion. With the guest in the lowest form that counted on either face, r²SCAN (in some cases r²SCAN+rVV10) had the right sign in 12 of 13 cases where it lowers a measured adhesion, and in 6 of 11 where it raises one (3 of 11 before we found values on oxides' faces unsound, and stopped counting them). With the guest kept on the wire's face those were 9 of 13 and 9 of 11. Most of the measurements are loose, and a bare face can be far more reactive than a real one.", "doubts": ["Some of these results are doubtful; see the notes after them."], "with_the_guest_on_the_face_of_the_wire": {"form": "added, 0.7 Å beyond the outermost plane of the face of CuAl2", "r²SCAN+rVV10": {"guest_to_neighbours_A": {"Cu": [2.03], "Al": [2.05, 2.05, 2.06, 2.06]}, "largest_move_of_the_host_A": 0.45, "guest_Bader_charge_e": -2.71, "guest_Hirshfeld_moment_muB": 0.0, "change_in_work_function_eV": 0.06, "segregation_energy_eV": 0.0}, "rev-vdW-DF2": {"guest_Hirshfeld_moment_muB": 0.0}, "RPBE+D4": {"guest_Hirshfeld_moment_muB": 0.0}, "change_in_work_of_separation_eV_per_guest": {"r²SCAN+rVV10": -0.07, "rev-vdW-DF2": -0.03, "RPBE+D4": 0.02}, "at_this_coverage": {"r²SCAN+rVV10": {"J_m2": -0.01, "percent_of_the_clean_work": -3.0}}, "agreement": "In r²SCAN+rVV10 it lowers the work of separation of the interface. In rev-vdW-DF2 and RPBE+D4 the value is within 0.05 eV of zero. They span 0.09 eV, or 129% of the largest."}, "with_the_guest_on_the_face_of_the_other_material": {"form": "added, 1.6 Å beyond the outermost plane of the face of C", "r²SCAN+rVV10": {"guest_to_neighbours_A": {"C": [1.51, 1.52]}, "largest_move_of_the_host_A": 1.43, "guest_Bader_charge_e": -0.06, "guest_Hirshfeld_moment_muB": 0.31, "change_in_work_function_eV": 0.99, "segregation_energy_eV": 5.02}, "rev-vdW-DF2": {"guest_Hirshfeld_moment_muB": 0.25}, "RPBE+D4": {"guest_Hirshfeld_moment_muB": 0.26}, "change_in_work_of_separation_eV_per_guest": {"r²SCAN+rVV10": 4.95, "rev-vdW-DF2": 4.66, "RPBE+D4": 5.0}, "at_this_coverage": {"r²SCAN+rVV10": {"J_m2": 0.74, "percent_of_the_clean_work": 210.5}}, "agreement": "The methods agree on the sign. In r²SCAN+rVV10, rev-vdW-DF2 and RPBE+D4 it raises the work of this parting, which isn't the easiest. They span 0.34 eV, or 7% of the largest."}, "notes_on_the_results": {"doubts": ["In RPBE+D4, on the faces, the program questioned a state or an energy (dispersion_reference_change).", "In r²SCAN+rVV10, on the faces, the final single point has forces of up to 0.31 eV/Å, so the form may lie somewhat lower."]}}, "structure": {"about": "The lowest form at the interface, relaxed in r²SCAN+rVV10, in Å, from the guest outwards. The interface is normal to z.", "cell": [[5.99, 5.99, 0.0], [-11.981, 5.99, 0.0], [-0.42, -0.42, 19.72]], "atoms": "C 0.00 0.00 0.00; Cu 0.02 -0.03 -1.99; Al -1.00 1.72 -0.44; Al 1.03 -1.73 -0.40; Al -1.72 -1.03 -0.43; Al 1.74 1.01 -0.40; C -0.15 0.99 2.97; C -1.16 -0.02 2.98; C 1.24 0.58 2.96; C -0.75 -1.41 2.96; C 1.64 -0.81 2.95; C 0.64 -1.81 2.95; Al 0.97 2.05 -2.99; Al -2.08 0.88 -3.00; Al -0.93 -2.10 -2.98; Al 2.12 -0.95 -2.99; C -0.56 2.38 2.94; Al 0.74 3.71 -0.71; Al -3.73 0.68 -0.70; Al -0.68 -3.74 -0.69; Al 3.74 -0.72 -0.68; C -2.55 0.39 2.95; C 2.24 1.58 2.93; C -1.76 -2.41 2.93; Cu 0.02 -0.03 -4.23; C 3.04 -1.21 2.93; Cu -2.94 2.90 -1.57; Cu 2.97 -2.96 -1.53; C 1.05 -3.21 2.93; C -1.95 2.78 2.92; Cu 3.02 2.97 -1.51; C 0.45 3.38 2.93; C -2.95 1.78 2.93; C 1.84 2.98 2.93; C -3.55 -0.62 2.93; C -3.15 -2.01 2.92; C 3.64 1.18 2.92; Al -0.95 3.92 -2.92; C -1.35 -3.81 2.91; C 4.04 -0.21 2.92; Al -3.97 -1.04 -2.88; Al 4.01 0.98 -2.86; Al 0.99 -3.99 -2.90; C 0.04 -4.21 2.92; C 3.44 -2.61 2.92; C 2.44 -3.61 2.92; Al -2.05 4.99 -0.61; Al 2.14 -5.12 -0.62; C -2.36 4.18 2.90; C -4.35 2.18 2.90; C -4.95 -0.21 2.91; Al -0.95 2.03 -5.33; Al -2.04 -0.99 -5.32; Al 2.09 0.92 -5.32; Al 0.98 -2.09 -5.31; Cu -2.98 2.97 -4.03; Cu 3.02 2.96 -4.03; Cu 3.02 -3.04 -4.01; Al -5.02 1.99 -2.82; Al 5.04 -2.05 -2.79; Cu -5.95 -0.06 -1.54; Cu 5.99 0.00 -1.50; C 5.43 -0.62 2.91; C -5.35 1.18 2.90; C 0.16 -0.50 6.25; C 1.16 0.50 6.20; C -1.25 -0.10 6.23; Al -5.03 3.86 -0.59; C 4.83 -3.01 2.91; C 2.84 -5.00 2.91; C 0.56 -1.90 6.20; C 0.75 1.89 6.20; Cu 0.03 -0.03 -6.53; C -1.64 1.29 6.20; C -3.75 4.58 2.90; C -4.75 3.58 2.90; C -0.64 2.29 6.19; Al -3.95 0.95 -5.24; Al 0.99 3.93 -5.26; Al 3.99 -1.03 -5.22; C -2.25 -1.11 6.20; C 2.55 0.09 6.19; C -5.95 -1.22 2.91; C 5.84 -2.01 2.91; C -0.44 -2.90 6.19; C 1.95 -2.29 6.21; C -1.83 -2.49 6.21; Al -3.93 5.00 -2.85; C 2.95 -1.30 6.19; C 6.44 0.39 2.91; C 1.75 2.90 6.25; C -3.04 1.69 6.23; C -3.64 -0.70 6.19; Cu -5.98 -0.02 -4.05; Al -6.91 2.05 -0.59; C 3.55 1.09 6.21; Cu 6.01 -0.05 -4.02; C -1.05 3.68 6.20; C -4.04 0.69 6.20; C 3.15 2.49 6.27; C -6.74 1.59 2.90; C -0.04 -4.29 6.19; Al -2.02 5.01 -5.26; Al 5.05 1.99 -5.25; Al 2.04 -5.08 -5.24; C 2.35 -3.70 6.26; Cu -2.98 2.97 -6.45; Cu 3.02 2.96 -6.45; Cu 3.01 -3.05 -6.43; C 4.34 -1.71 6.21; C -3.44 3.09 6.25; C -2.43 4.10 6.20; C 1.34 -4.70 6.21; C -4.64 -1.70 6.21; C -7.34 -0.81 2.90; C 4.94 0.70 6.22; Al 0.97 2.04 -7.66; Al -2.03 0.94 -7.67; Al -0.92 -2.10 -7.66; Al 2.08 -1.01 -7.66; Al -5.01 3.92 -5.23; C 5.35 -0.70 6.26; C -7.75 0.58 2.90; C -5.43 1.10 6.21; C 3.75 -4.10 6.22; C 7.83 -0.02 2.91; C 4.75 -3.10 6.19; Cu -0.35 -0.42 8.50; Al -8.01 0.91 -2.86; C -4.84 3.49 6.20; Al -3.91 -0.97 -7.63; Al -0.93 3.92 -7.62; Al 3.95 0.91 -7.62; Al 0.96 -4.01 -7.61; C -2.84 5.49 6.19; Cu -5.97 -0.02 -6.44; C -6.03 -1.30 6.25; Cu 6.00 -0.05 -6.43; C -5.84 2.49 6.19; Cu 0.03 -0.03 -8.88; Al -6.93 2.00 -5.24; C -6.44 0.10 6.27; C 6.75 -1.11 6.21; Cu 2.64 2.57 8.50; Al -5.02 2.02 -7.63; Al 5.05 -2.11 -7.62; Cu -3.36 2.59 8.50; Cu 2.51 -3.54 8.51; Cu -2.97 2.98 -8.85; Cu 3.03 2.97 -8.85; Cu 2.99 -3.07 -8.84; Al 1.67 0.51 9.76; C 7.75 -0.10 6.19; Al -3.94 5.00 -7.63; Al -1.32 1.62 9.75; C -7.84 0.50 6.21; Al 0.53 -2.51 9.76; Al -2.42 -1.39 9.75; Cu 5.51 -0.54 8.51; Al 0.58 3.52 9.75; Al 3.50 -1.46 9.76; Cu -6.35 -0.41 8.50; Cu -5.95 -0.03 -8.84; Cu 5.98 -0.06 -8.83; Al -4.32 0.52 9.75; Al 4.63 1.56 9.75; Al -2.42 4.61 9.76; Al -8.02 0.90 -7.62; Al 1.60 -5.54 9.76; Al -5.45 3.46 9.76; Al -7.37 1.58 9.75"}, "notes_on_the_results": {"doubts": ["In RPBE+D4, at the interface, the program questioned a state or an energy (dispersion_reference_change)."]}, "run_times": ["r²SCAN+rVV10 stresses of the perfect crystal, for its lattice, in the DFT code (6 atoms): 122 s on 16 vCPUs (AMD EPYC).", "relaxations with the learned potential PET-MAD, which propose the guest's sites, 4 runs (96 to 170 atoms): 193 to 549 s each on 16 vCPUs (AMD EPYC, Intel Xeon).", "r²SCAN+rVV10 relaxation, 46 runs (96 to 171 atoms): 96 to 6,113 s each on 8 vCPUs (AMD EPYC, AMD EPYC 9755, Intel Xeon).", "r²SCAN+rVV10 single point, with a search for lower electronic states, in the DFT code, 2 runs (96 to 97 atoms): 404 to 435 s each on 8 vCPUs (AMD EPYC, Intel Xeon).", "rev-vdW-DF2 stresses of the perfect crystal, for its lattice, in the DFT code (6 atoms): 88 s on 16 vCPUs (AMD EPYC).", "rev-vdW-DF2 single point, with a search for lower electronic states, in the DFT code, 2 runs (96 to 97 atoms): 165 to 384 s each on 8 vCPUs (AMD EPYC, Intel Xeon).", "RPBE+D4 stresses of the perfect crystal, for its lattice, in the DFT code (6 atoms): 64 s on 16 vCPUs (AMD EPYC).", "RPBE+D4 single point, with a search for lower electronic states, in the DFT code, 2 runs (96 to 97 atoms): 183 to 210 s each on 8 vCPUs (AMD EPYC).", "r²SCAN+rVV10 single point, with a search for lower electronic states, in the DFT code, 2 runs (170 atoms): 30 to 40 s each on one H200.", "r²SCAN+rVV10 single point, with a search for lower electronic states, in the DFT code, 7 runs (171 atoms): 379 to 1,086 s each on 16 vCPUs (AMD EPYC, Intel Xeon).", "rev-vdW-DF2 single point, with a search for lower electronic states, in the DFT code (171 atoms): 659 s on 16 vCPUs (Intel Xeon).", "rev-vdW-DF2 single point, with a search for lower electronic states, in the DFT code, 2 runs (170 atoms): 19 to 22 s each on one H200.", "RPBE+D4 single point, with a search for lower electronic states, in the DFT code (171 atoms): 361 s on 16 vCPUs (Intel Xeon).", "RPBE+D4 single point, with a search for lower electronic states, in the DFT code, 2 runs (170 atoms): 18 to 20 s each on one H200.", "r²SCAN+rVV10 single point, with a search for lower electronic states, in the DFT code, in which at least one calculation stopped for want of memory (171 atoms): 878 s on 16 vCPUs (AMD EPYC).", "r²SCAN+rVV10 single point, with a search for lower electronic states, in the DFT code (171 atoms): 72 s on one H100.", "rev-vdW-DF2 single point, with a search for lower electronic states, in the DFT code, 2 runs (171 atoms): 34 to 37 s each on one H100.", "RPBE+D4 single point, with a search for lower electronic states, in the DFT code, 2 runs (171 atoms): 24 to 32 s each on one H100."]}